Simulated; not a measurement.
{"formula": "Y8FeAg2", "space_group": "C2/m", "property": "orbital make-up of the electronic states", "method": {"name": "r²SCAN, with Löwdin's projections of the states", "program": "our DFT code", "known_error": "In our tests on 61 crystals, our DFT code and VASP agreed within 0.05 eV on a centre and 1 point on a share nine times in ten, but another choice of orbitals often changes a share by 10 to 60% of itself, and typically moves a centre by 0.1 eV, or by 0.3 for an early metal's d and 0.7 for a metal's p."}, "notes": ["Our DFT code projects the states on free atoms' orbitals, made orthogonal by Löwdin's method, and our own script averages over energy, so counts and shares are approximate.", "A shell's centre is the mean energy of the middle 80% of its filled states, over all its element's atoms, and its marks are the means around their 10% and 90% points. Its count includes its share of the bonds, so a formally empty shell has one too.", "Energies are from the Fermi level, and states are counted down to −12 eV, or −17 for Y 4d. A shell may have gaps between its marks, so its centre is a mean and needn't be a level. Weight in a distant band can pull a mark far out, and the centre too.", "Densities of states are of both spins, and are converged to about 5%, except beside narrow peaks and in dips. Those at the Fermi level are averaged over about 0.1 eV, so beside a steep edge they take in its tail.", "The rest of the states lies in shells that aren't named, such as most elements' outer s, or in no orbital, as between the atoms. Most metals' empty p shells aren't projected on, so their neighbours' counts and shares take in part of that weight.", "The d shell of Y is wide enough to take in part of the neighbours' states, so its weight in the filled states and at the Fermi level can be too high.", "The remaining notes are on the crystal's structure and ground state.", "r²SCAN puts the magnetic metals Cr, Fe and Co too low in energy beside many of their compounds, so one that has been made can seem unstable, most of all where that element is among its competing phases.", "r²SCAN can give a metal moments that are too large, or that the real one lacks, and can choose the wrong order."], "structure": {"cell": {"a": 17.591, "b": 5.249, "c": 6.933, "beta": 109.01}, "sites": [["Y", "4i", 0.0915, 0, 0.4401], ["Y", "4i", 0.1645, 0, 0.9685], ["Y", "4i", 0.304, 0, 0.6929], ["Y", "4i", 0.4706, 0, 0.2108], ["Fe", "2a", 0, 0, 0], ["Ag", "4i", 0.3171, 0, 0.29]], "relaxed_in": "r²SCAN", "starting_structure": "a guess, made by putting other elements into a known structure and scaling its cell"}, "values": {"filled_shells": {"Y 4d": {"electrons_per_atom": 2.1, "centre_eV": -1.16, "lower_mark_eV": -3.3, "upper_mark_eV": -0.2}, "Fe 3d": {"electrons_per_atom": 6.7, "centre_eV": -2.25, "lower_mark_eV": -3.3, "upper_mark_eV": -0.6}, "Ag 4d": {"electrons_per_atom": 9.7, "centre_eV": -5.19, "lower_mark_eV": -5.3, "upper_mark_eV": -5.1}}, "states_at_the_fermi_level_per_eV_per_atom": 0.69, "mean_states_per_eV_per_atom_in_ranges_from_the_fermi_level": {"−1.5 to 0 eV": 1.0, "−0.3 to 0 eV": 0.93, "0 to 0.3 eV": 0.74, "0 to 1.5 eV": 1.18}, "shares_at_the_fermi_level_percent": {"Y 4d": 76, "Fe 3d": 5, "Ag 4d": 1, "the rest": 19}, "states_at_the_fermi_level_per_eV_per_atom_of_its_element": {"Y 4d": 0.71, "Fe 3d": 0.35, "Ag 4d": 0.046}}, "ground_state": {"method": "r²SCAN", "program": "our DFT code", "energy_above_hull_meV_per_atom": 70, "magnetic_order": "antiferromagnetic"}, "notes_on_the_results": {"notes": ["Within 1.5 eV of the Fermi level the density of states, per eV and atom and averaged over about 0.1 eV, is highest (1.62) at +1.45 eV. Within 1.5 eV of the Fermi level it is lowest (0.55) at the lower end of that range."]}, "run_times": {"this_property": ["Our DFT code, r²SCAN single point with density of states (22 atoms, 5×5×5 k-mesh, 576-point k-mesh for the density of states, spin-polarised): 7.6 min on 16 vCPUs (AMD EPYC).", "Our DFT code, r²SCAN single point with density of states (22 atoms, 7×7×7 k-mesh, 576-point k-mesh for the density of states, spin-polarised): 14 min on 32 vCPUs (Intel Xeon).", "Together these used 9.8 vCPU-hours."]}}